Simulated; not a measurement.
{"material": "In₀.₉₃₇₅Al₀.₀₆₂₅As/CdSe on GaSb(110)", "family": "junctions between semiconductors of different families", "design": {"substrate": "GaSb", "face": "110", "first": "In0.9375Al0.0625As", "second": "CdSe"}, "junction": "In₀.₉₃₇₅Al₀.₀₆₂₅As/CdSe on GaSb(110)", "substrate": "GaSb", "face": "110", "method": "VASP. Each layer is strained to the substrate's lattice and relaxed in r²SCAN+rVV10. Its band edges are HSE06's, plus the shift that spin–orbit coupling gives the valence edge in r²SCAN. A superlattice of the two, relaxed in r²SCAN, lines them up. An alloy's conduction edge is the centre of its lowest unfolded valley. Its valence edge comes from the centre of its cell's three top levels, split again by the standard three-band formula, with its parents' calculated splitting under this strain and the cell's own strength of spin–orbit coupling.", "check_against_measurements": {"summary": "Against 14 measured junctions between families, the barrier for holes missed by 0.38 eV on average and by up to 0.75. Ten have germanium or its tin alloy as one side, six of them from one laboratory, and all ten steps came out too large in size. Only two join a III–V to a II–VI, and both came out about 0.2 eV too small. The other two, with silicon and copper chloride, came out 0.6 eV too small, and silicon-rich layers were left out of these rules after that was seen. Ten were measured on (001), where the offset depends on the interface's make-up, and all were calculated on (110). Barriers for electrons missed by 0.34 on average, their changes were no better than predicting none, and the gaps weren't scored.", "properties": {"barrier for holes": {"bar": "missed, with values 0.38 eV off on average against a bar of 0.34, though its error in a change is 0.17 where predicting no change has 0.49", "least_change_taken_as_resolved": "0.65 eV"}}, "failed": {"barrier for electrons": "an error in a change of 0.34 eV, against a bar of 0.17 and 0.33 for predicting no change"}}, "limits": "The atoms are at rest and the interfaces abrupt. Each layer is taken as coherent and uniform, whether or not it could be grown so. This method's gaps are mostly too small, by up to about 0.3 eV in cubic III–V compounds, 0.5 in cubic II–VI ones and 0.9 in ZnO, so it can close a narrow gap that is really open. Real interfaces between families mix and dope each other, which is left out. Against the centre of the top levels in cells of 256 atoms, in r²SCAN without spin–orbit coupling, an alloy's valence edge was mostly within 0.04 eV, but up to 0.12 too low in alloys of very unlike anions, whose highest, partly localised level lay up to 0.18 above it. The small cell also mixes the valleys, so the conduction edge can lie 0.3 eV above the cell's lowest level, and is then uncertain by about 0.1.", "definition": "A barrier is the step in energy that a carrier meets in passing from the first layer into the second, as the mean of the superlattice's two interfaces. For electrons it is the second layer's conduction edge less the first's, and for holes the first layer's valence edge less the second's.", "barriers_eV": {"HSE06": {"electrons": 0.226, "holes": 0.863}, "HSE06 with spin–orbit coupling": {"electrons": 0.226, "holes": 0.829}}, "alignment_as_calculated": "of type I, with both carriers in the first layer, though its smaller barrier is near enough to zero for the method's error to change the type", "first_layer": {"material": "In0.9375Al0.0625As", "cell": "one special quasirandom structure of 32 atoms", "unstrained_a_by_Vegards_law_A": 6.06, "mean_strain_in_plane_percent": 0.81, "strain_along_growth_axis_percent": -0.58, "mean_tensile_stress_in_plane_GPa": 1.0, "mean_bond_lengths_A": {"Al–As": 2.497, "In–As": 2.643}, "band_gap_eV": {"HSE06": 0.416, "HSE06 with spin–orbit coupling": 0.334}, "HSE06_valleys_above_conduction_edge_eV": {"Γ": [0.0], "L": [1.09, 1.09, 1.21, 1.21], "X": [1.68, 1.68, 1.67], "Δ": [1.74, 1.74, 1.74]}, "splitting_of_top_two_valence_bands_from_its_parents_under_this_strain_eV": 0.063, "small_cells_own_highest_level_above_the_valence_edge_eV": 0.003, "structure_before_relaxing": {"cell_A": [[8.639, 0.0, 0.0], [0.0, 12.218, 0.0], [0.0, 0.0, 8.529]], "symbols": ["In", "As", "In", "As", "In", "As", "In", "As", "In", "As", "In", "As", "In", "As", "In", "As", "In", "As", "In", "As", "In", "As", "In", "As", "In", "As", "In", "As", "In", "As", "Al", "As"], "positions_A": [[0.0, 0.0, 1.066], [0.0, 1.527, 3.198], [2.16, 3.054, 3.198], [2.16, 4.582, 1.066], [0.0, 0.0, 5.331], [0.0, 1.527, 7.463], [2.16, 3.054, 7.463], [2.16, 4.582, 5.331], [0.0, 6.109, 1.066], [0.0, 7.636, 3.198], [2.16, 9.164, 3.198], [2.16, 10.691, 1.066], [0.0, 6.109, 5.331], [0.0, 7.636, 7.463], [2.16, 9.164, 7.463], [2.16, 10.691, 5.331], [4.32, 0.0, 1.066], [4.32, 1.527, 3.198], [6.48, 3.054, 3.198], [6.48, 4.582, 1.066], [4.32, 0.0, 5.331], [4.32, 1.527, 7.463], [6.48, 3.054, 7.463], [6.48, 4.582, 5.331], [4.32, 6.109, 1.066], [4.32, 7.636, 3.198], [6.48, 9.164, 3.198], [6.48, 10.691, 1.066], [4.32, 6.109, 5.331], [4.32, 7.636, 7.463], [6.48, 9.164, 7.463], [6.48, 10.691, 5.331]]}, "structure_after_relaxing": {"cell_A": [[8.639, 0.0, 0.0], [0.0, 12.218, 0.0], [0.0, 0.0, 8.521]], "symbols": ["In", "As", "In", "As", "In", "As", "In", "As", "In", "As", "In", "As", "In", "As", "In", "As", "In", "As", "In", "As", "In", "As", "In", "As", "In", "As", "In", "As", "In", "As", "Al", "As"], "positions_A": [[-0.021, -0.036, 1.048], [-0.009, 1.506, 3.195], [2.16, 3.049, 3.195], [2.16, 4.617, 1.055], [-0.021, -0.036, 5.342], [-0.0, 1.533, 7.455], [2.16, 3.053, 7.456], [2.16, 4.617, 5.336], [-0.017, 6.131, 1.043], [0.0, 7.644, 3.195], [2.16, 9.156, 3.195], [2.16, 10.696, 1.065], [-0.017, 6.131, 5.348], [-0.103, 7.735, 7.455], [2.16, 9.154, 7.456], [2.16, 10.696, 5.326], [4.341, -0.036, 1.048], [4.329, 1.506, 3.195], [6.48, 3.041, 3.195], [6.48, 4.589, 1.065], [4.341, -0.036, 5.342], [4.32, 1.533, 7.455], [6.48, 3.047, 7.456], [6.48, 4.589, 5.325], [4.337, 6.131, 1.043], [4.319, 7.644, 3.195], [6.48, 9.158, 3.195], [6.48, 10.605, 0.965], [4.337, 6.131, 5.348], [4.422, 7.735, 7.455], [6.48, 9.16, 7.456], [6.48, 10.606, 5.426]]}}, "second_layer": {"material": "CdSe", "cell": "four atoms", "unstrained_a_by_Vegards_law_A": 6.115, "mean_strain_in_plane_percent": -0.1, "strain_along_growth_axis_percent": 0.06, "mean_tensile_stress_in_plane_GPa": -0.1, "mean_bond_lengths_A": {"Cd–Se": 2.647}, "band_gap_eV": {"HSE06": 1.505, "HSE06 with spin–orbit coupling": 1.389}, "HSE06_valleys_above_conduction_edge_eV": {"Γ": [0.0], "L": [1.85, 1.85, 1.85, 1.85], "X": [2.47, 2.47, 2.47], "Δ": [2.58, 2.58, 2.57]}, "r2SCAN_splitting_of_top_two_valence_bands_eV": 0.003, "structure_before_relaxing": {"cell_A": [[4.32, 0.0, 0.0], [0.0, 6.109, 0.0], [0.0, 0.0, 4.327]], "symbols": ["Cd", "Se", "Cd", "Se"], "positions_A": [[0.0, 0.0, 1.082], [0.0, 1.527, 3.245], [2.16, 3.054, 3.245], [2.16, 4.582, 1.082]]}, "structure_after_relaxing": {"cell_A": [[4.32, 0.0, 0.0], [0.0, 6.109, 0.0], [0.0, 0.0, 4.327]], "symbols": ["Cd", "Se", "Cd", "Se"], "positions_A": [[0.0, 0.0, 1.082], [0.0, 1.527, 3.245], [2.16, 3.054, 3.245], [2.16, 4.582, 1.082]]}}, "superlattice_before_relaxing": {"cell_A": [[8.639, 0.0, 0.0], [0.0, 12.218, 0.0], [0.0, 0.0, 34.347]], "symbols": ["In", "As", "In", "As", "In", "As", "In", "As", "In", "As", "In", "As", "In", "As", "In", "As", "In", "As", "In", "As", "In", "As", "In", "As", "In", "As", "In", "As", "In", "As", "Al", "As", "In", "As", "In", "As", "In", "As", "In", "As", "In", "As", "In", "As", "In", "As", "In", "As", "In", "As", "In", "As", "In", "As", "In", "As", "In", "As", "In", "As", "In", "As", "Al", "As", "Cd", "Se", "Cd", "Se", "Cd", "Se", "Cd", "Se", "Cd", "Se", "Cd", "Se", "Cd", "Se", "Cd", "Se", "Cd", "Se", "Cd", "Se", "Cd", "Se", "Cd", "Se", "Cd", "Se", "Cd", "Se", "Cd", "Se", "Cd", "Se", "Cd", "Se", "Cd", "Se", "Cd", "Se", "Cd", "Se", "Cd", "Se", "Cd", "Se", "Cd", "Se", "Cd", "Se", "Cd", "Se", "Cd", "Se", "Cd", "Se", "Cd", "Se", "Cd", "Se", "Cd", "Se", "Cd", "Se", "Cd", "Se"], "positions_A": [[8.618, 12.182, 1.048], [8.63, 1.506, 3.195], [2.16, 3.049, 3.195], [2.16, 4.617, 1.055], [8.618, 12.182, 5.342], [8.639, 1.533, 7.455], [2.16, 3.053, 7.456], [2.16, 4.617, 5.336], [8.622, 6.131, 1.043], [0.0, 7.644, 3.195], [2.16, 9.156, 3.195], [2.16, 10.696, 1.065], [8.622, 6.131, 5.348], [8.537, 7.735, 7.455], [2.16, 9.154, 7.456], [2.16, 10.696, 5.326], [4.341, 12.182, 1.048], [4.329, 1.506, 3.195], [6.48, 3.041, 3.195], [6.48, 4.589, 1.065], [4.341, 12.182, 5.342], [4.32, 1.533, 7.455], [6.48, 3.047, 7.456], [6.48, 4.589, 5.325], [4.337, 6.131, 1.043], [4.319, 7.644, 3.195], [6.48, 9.158, 3.195], [6.48, 10.605, 0.965], [4.337, 6.131, 5.348], [4.422, 7.735, 7.455], [6.48, 9.16, 7.456], [6.48, 10.606, 5.426], [8.618, 12.182, 9.569], [8.63, 1.506, 11.716], [2.16, 3.049, 11.716], [2.16, 4.617, 9.576], [8.618, 12.182, 13.862], [8.639, 1.533, 15.976], [2.16, 3.053, 15.976], [2.16, 4.617, 13.856], [8.622, 6.131, 9.563], [0.0, 7.644, 11.716], [2.16, 9.156, 11.716], [2.16, 10.696, 9.586], [8.622, 6.131, 13.868], [8.537, 7.735, 15.976], [2.16, 9.154, 15.976], [2.16, 10.696, 13.846], [4.341, 12.182, 9.569], [4.329, 1.506, 11.716], [6.48, 3.041, 11.716], [6.48, 4.589, 9.586], [4.341, 12.182, 13.862], [4.32, 1.533, 15.976], [6.48, 3.047, 15.976], [6.48, 4.589, 13.846], [4.337, 6.131, 9.563], [4.319, 7.644, 11.716], [6.48, 9.158, 11.716], [6.48, 10.605, 9.486], [4.337, 6.131, 13.868], [4.422, 7.735, 15.976], [6.48, 9.16, 15.976], [6.48, 10.606, 13.946], [0.0, -0.0, 18.123], [0.0, 1.527, 20.286], [2.16, 3.054, 20.286], [2.16, 4.582, 18.123], [0.0, -0.0, 22.449], [0.0, 1.527, 24.613], [2.16, 3.054, 24.613], [2.16, 4.582, 22.449], [0.0, -0.0, 26.776], [0.0, 1.527, 28.939], [2.16, 3.054, 28.939], [2.16, 4.582, 26.776], [0.0, -0.0, 31.102], [0.0, 1.527, 33.266], [2.16, 3.054, 33.266], [2.16, 4.582, 31.102], [0.0, 6.109, 18.123], [0.0, 7.636, 20.286], [2.16, 9.164, 20.286], [2.16, 10.691, 18.123], [0.0, 6.109, 22.449], [0.0, 7.636, 24.613], [2.16, 9.164, 24.613], [2.16, 10.691, 22.449], [0.0, 6.109, 26.776], [0.0, 7.636, 28.939], [2.16, 9.164, 28.939], [2.16, 10.691, 26.776], [0.0, 6.109, 31.102], [0.0, 7.636, 33.266], [2.16, 9.164, 33.266], [2.16, 10.691, 31.102], [4.32, -0.0, 18.123], [4.32, 1.527, 20.286], [6.48, 3.054, 20.286], [6.48, 4.582, 18.123], [4.32, -0.0, 22.449], [4.32, 1.527, 24.613], [6.48, 3.054, 24.613], [6.48, 4.582, 22.449], [4.32, -0.0, 26.776], [4.32, 1.527, 28.939], [6.48, 3.054, 28.939], [6.48, 4.582, 26.776], [4.32, -0.0, 31.102], [4.32, 1.527, 33.266], [6.48, 3.054, 33.266], [6.48, 4.582, 31.102], [4.32, 6.109, 18.123], [4.32, 7.636, 20.286], [6.48, 9.164, 20.286], [6.48, 10.691, 18.123], [4.32, 6.109, 22.449], [4.32, 7.636, 24.613], [6.48, 9.164, 24.613], [6.48, 10.691, 22.449], [4.32, 6.109, 26.776], [4.32, 7.636, 28.939], [6.48, 9.164, 28.939], [6.48, 10.691, 26.776], [4.32, 6.109, 31.102], [4.32, 7.636, 33.266], [6.48, 9.164, 33.266], [6.48, 10.691, 31.102]]}, "superlattice_after_relaxing": {"cell_A": [[8.639, 0.0, 0.0], [0.0, 12.218, 0.0], [0.0, 0.0, 34.347]], "symbols": ["In", "As", "In", "As", "In", "As", "In", "As", "In", "As", "In", "As", "In", "As", "In", "As", "In", "As", "In", "As", "In", "As", "In", "As", "In", "As", "In", "As", "In", "As", "Al", "As", "In", "As", "In", "As", "In", "As", "In", "As", "In", "As", "In", "As", "In", "As", "In", "As", "In", "As", "In", "As", "In", "As", "In", "As", "In", "As", "In", "As", "In", "As", "Al", "As", "Cd", "Se", "Cd", "Se", "Cd", "Se", "Cd", "Se", "Cd", "Se", "Cd", "Se", "Cd", "Se", "Cd", "Se", "Cd", "Se", "Cd", "Se", "Cd", "Se", "Cd", "Se", "Cd", "Se", "Cd", "Se", "Cd", "Se", "Cd", "Se", "Cd", "Se", "Cd", "Se", "Cd", "Se", "Cd", "Se", "Cd", "Se", "Cd", "Se", "Cd", "Se", "Cd", "Se", "Cd", "Se", "Cd", "Se", "Cd", "Se", "Cd", "Se", "Cd", "Se", "Cd", "Se", "Cd", "Se", "Cd", "Se"], "positions_A": [[8.641, 12.223, 1.148], [8.636, 1.617, 3.226], [2.16, 3.15, 3.243], [2.16, 4.613, 1.059], [8.619, 12.265, 5.355], [8.64, 1.621, 7.464], [2.16, 3.142, 7.477], [2.16, 4.722, 5.371], [8.641, 6.098, 1.14], [0.0, 7.737, 3.192], [2.16, 9.255, 3.188], [2.16, 10.745, 1.033], [8.619, 6.228, 5.355], [8.535, 7.826, 7.466], [2.16, 9.242, 7.471], [2.16, 10.776, 5.335], [4.318, 12.223, 1.148], [4.323, 1.617, 3.226], [6.48, 3.144, 3.201], [6.48, 4.622, 1.037], [4.34, 12.265, 5.355], [4.319, 1.621, 7.464], [6.48, 3.135, 7.467], [6.48, 4.681, 5.34], [4.318, 6.098, 1.14], [4.319, 7.737, 3.192], [6.48, 9.254, 3.247], [6.48, 10.743, 1.083], [4.34, 6.228, 5.355], [4.424, 7.826, 7.466], [6.48, 9.249, 7.491], [6.48, 10.692, 5.473], [8.618, 12.27, 9.578], [8.631, 1.595, 11.72], [2.16, 3.138, 11.732], [2.16, 4.706, 9.594], [8.615, 12.282, 13.873], [8.64, 1.587, 16.006], [2.16, 3.068, 15.907], [2.16, 4.719, 13.867], [8.622, 6.217, 9.568], [0.001, 7.73, 11.718], [2.16, 9.246, 11.734], [2.16, 10.785, 9.6], [8.62, 6.23, 13.878], [8.527, 7.798, 15.989], [2.16, 9.156, 15.911], [2.16, 10.798, 13.863], [4.341, 12.27, 9.578], [4.328, 1.595, 11.72], [6.48, 3.129, 11.73], [6.48, 4.676, 9.599], [4.344, 12.282, 13.873], [4.319, 1.587, 16.006], [6.48, 3.06, 15.918], [6.48, 4.685, 13.859], [4.337, 6.217, 9.568], [4.318, 7.73, 11.718], [6.48, 9.242, 11.734], [6.48, 10.696, 9.511], [4.339, 6.23, 13.878], [4.432, 7.798, 15.989], [6.48, 9.196, 15.923], [6.48, 10.703, 13.951], [-0.011, -0.038, 18.038], [-0.002, 1.422, 20.262], [2.16, 2.962, 20.237], [2.16, 4.577, 18.103], [-0.002, -0.08, 22.44], [-0.001, 1.441, 24.605], [2.16, 2.971, 24.589], [2.16, 4.482, 22.411], [-0.002, -0.083, 26.772], [-0.0, 1.435, 28.943], [2.16, 2.968, 28.92], [2.16, 4.496, 26.756], [-0.002, -0.105, 31.098], [-0.001, 1.455, 33.26], [2.16, 3.039, 33.327], [2.16, 4.48, 31.091], [-0.02, 6.15, 18.018], [0.001, 7.542, 20.286], [2.16, 9.062, 20.296], [2.16, 10.62, 18.137], [0.001, 6.018, 22.446], [-0.001, 7.551, 24.603], [2.16, 9.081, 24.599], [2.16, 10.611, 22.438], [-0.0, 6.03, 26.771], [-0.001, 7.547, 28.942], [2.16, 9.076, 28.919], [2.16, 10.606, 26.762], [0.0, 6.009, 31.097], [-0.001, 7.566, 33.262], [2.16, 9.15, 33.318], [2.16, 10.59, 31.084], [4.331, -0.038, 18.038], [4.322, 1.422, 20.262], [6.48, 2.955, 20.273], [6.48, 4.537, 18.129], [4.321, -0.08, 22.44], [4.321, 1.441, 24.605], [6.48, 2.973, 24.598], [6.48, 4.489, 22.428], [4.322, -0.083, 26.772], [4.32, 1.435, 28.943], [6.48, 2.967, 28.919], [6.48, 4.498, 26.761], [4.322, -0.105, 31.098], [4.321, 1.455, 33.26], [6.48, 3.04, 33.314], [6.48, 4.483, 31.084], [4.34, 6.15, 18.018], [4.319, 7.542, 20.286], [6.48, 9.06, 20.226], [6.48, 10.538, 17.974], [4.318, 6.018, 22.446], [4.321, 7.551, 24.603], [6.48, 9.088, 24.569], [6.48, 10.602, 22.385], [4.32, 6.03, 26.771], [4.32, 7.547, 28.942], [6.48, 9.08, 28.92], [6.48, 10.599, 26.749], [4.32, 6.009, 31.097], [4.321, 7.566, 33.262], [6.48, 9.157, 33.351], [6.48, 10.582, 31.1]]}, "run_times": ["r²SCAN+rVV10 relaxation of a strained layer in VASP, 2 runs (4 to 32 atoms): 61 to 4,639 s each on 16 vCPUs (AMD EPYC, Intel Xeon).", "r²SCAN and HSE06 levels of a strained layer in VASP, 2 runs (4 to 32 atoms): 101 to 2,659 s each on 16 vCPUs (AMD EPYC, Intel Xeon).", "r²SCAN levels of a strained layer, without and with spin–orbit coupling, in VASP, 2 runs (4 to 32 atoms): 48 to 979 s each on 16 vCPUs (AMD EPYC, Intel Xeon).", "r²SCAN relaxation of the superlattice in VASP, 2 runs (128 atoms): 4,294 to 5,039 s each on 60 vCPUs (AMD EPYC)."]}